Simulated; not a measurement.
{"material": "amorphous SiO₂/largely crystalline HfO₂ with an oxide layer of 75% Gd and 25% Lu", "family": "dipole layers between amorphous silica and largely crystalline hafnia", "design": {"dopant": "Gd", "codopant": "Lu", "share": 25}, "added_cations_1e14_per_cm2": {"Gd": 5.44, "Lu": 1.81}, "method": "Learned potentials made this structure. NEP89 quenched the two films, and PET-MAD relaxed them, and then, with every mass set to 25 u, melted the middle of the stack at 5000 K, held it at 3200 K for 4.5 ps, cooled it to 1400 K in 9 ps and then to 100 K, and relaxed it. r²SCAN in VASP at 420 eV (PAW, Γ point, dipole correction) then relaxed it for up to 12 steps, towards 0.12 eV/Å. Atoms tagged 0 stayed where the potentials put them, and those tagged 2 moved as one body. A threshold shift is the vacuum step of a blank, which is the same stack with a layer of HfO₂, less this stack's. The learned potential is poor for open 4f shells, so it melted Y in place of Gd, and only the DFT relaxation tells the two apart. There Gd is trivalent, with its 4f electrons held in the core, so their levels are left out of the gap. Our DFT code has no PAW file of Eu, Gd or Yb with 4f in the core, so VASP calculated these cells. The undoped ones are our DFT code's.", "check_against_measurements": "This method missed its check: for six elements, differences between mean shifts were 0.32 V off, where 0.25 was allowed and predicting no change gives 0.44. That supports a large change's direction, and not its size. The other quantities are unchecked. Measured with Gd alone, in other stacks: about −0.35 V from a cap of unknown dose, though +0.11 V without the gate's silicon overlayer (Caraveo-Frescas et al., Applied Physics Letters, 2012). No measured shift was compared for Lu.", "limits": "There is no silicon channel, gate metal or fixed charge, and the layer was put at the interface by hand. The potentials have no explicit long-range electrostatics. PET-MAD's energies favour large dipoles more than r²SCAN's do, so it probably exaggerates differences between layers. The slab's free faces can set its gap. The melt's height is fixed by an assumed volume for each oxide, which the added thickness mostly repeats.", "note": "This is one small glass. Its step scatters from glass to glass by 0.6 to 1.2 V, depending on the layer, so only the mean of many is a prediction. A state's shares are of its weight inside VASP's PAW spheres, and another division would give other shares.", "zero_of_the_shifts": "The blank only adds HfO₂ to HfO₂, which should shift nothing, yet its vacuum step lies 0.26 ± 0.05 V from that of the stack with no layer, for an unknown cause. So the zero of these shifts is unsure by about that much, and those from the blank were mostly more negative than the measured ones.", "threshold_shift_of_all_cells_V": {"mean": -0.464, "standard_error": 0.085, "cells": 128, "mean_from_the_stack_with_no_layer": -0.2}, "r2SCAN": {"vacuum_step_hafnia_less_silica_eV": 0.655, "slab_gap_eV": 2.412, "highest_filled_state_shares": {"O": 0.92, "Si": 0.0, "Hf": 0.06, "Gd": 0.01, "Lu": 0.01}, "lowest_empty_state_shares": {"O": 0.57, "Si": 0.39, "Hf": 0.0, "Gd": 0.04, "Lu": 0.0}, "threshold_shift_V": -2.512, "largest_force_left_eV_per_angstrom": 0.479, "dopants": {"Gd": {"effective_coordination_number": 4.87, "oxygen_bond_angstrom": 2.262, "share_of_its_oxygens_on_Si": 0.29, "share_of_its_oxygens_on_Hf": 0.62}, "Lu": {"effective_coordination_number": 4.97, "oxygen_bond_angstrom": 2.153, "share_of_its_oxygens_on_Si": 0.25, "share_of_its_oxygens_on_Hf": 0.62}}, "Si_O_Si_bridges": 43, "oxygens_on_one_Si": 9, "O_O_bonds": 0}, "structure_from_the_learned_potentials": {"cell_angstrom": [10.5, 10.5, 29.0], "elements": "O O Si O Si O O O O O Si Si O O O O O O O Si O O Si O O O O O Si O O O O Si O Si O Si O O Si O O O Si O O O Si O Si Si Si Si Si O O O O O O O O O Si Si Si Si O Si O Si Hf O O O Hf Hf O O O O O O Hf Hf O O O O O O O O O O O O O O O Hf Hf O O Hf Hf O O Hf Hf O O O Hf O O Hf Hf Hf O Hf O O O O O Hf O O Hf Hf O Hf O O O O Hf Hf O O Hf Hf Gd Gd O O Gd O O O O O Lu O O Lu Gd Gd Gd O O O", "tags": "00010011011110000011101100110101000001010110010010111111110011111000000011221221212122212111122122222211211112222122112211212112221121111212111211111111111111111111", "positions_angstrom": [[3.497, 2.172, 6.127], [4.709, 10.22, 8.454], [0.591, 2.062, 8.489], [7.389, 2.534, 9.068], [2.102, 1.363, 6.138], [1.678, 7.81, 5.03], [0.71, 2.112, 10.122], [1.584, 2.53, 12.623], [9.574, 1.588, 8.146], [8.442, 0.553, 10.406], [6.94, 3.99, 9.546], [9.364, 5.23, 11.189], [5.692, 3.728, 10.54], [1.025, 2.388, 5.472], [9.637, 4.157, 6.22], [4.038, 8.484, 5.682], [7.383, 0.137, 8.097], [5.687, 0.768, 6.287], [4.747, 7.848, 10.7], [4.61, 4.71, 11.249], [10.258, 5.998, 10.07], [10.448, 8.305, 8.762], [4.726, 1.016, 9.405], [8.061, 4.683, 10.415], [1.365, 6.654, 7.41], [8.922, 6.267, 7.841], [8.234, 7.68, 10.082], [2.324, 7.751, 9.676], [2.509, 8.99, 5.788], [10.086, 7.488, 17.256], [2.26, 10.498, 5.262], [4.708, 1.037, 10.922], [4.19, 7.248, 8.058], [8.236, 1.189, 8.964], [9.948, 6.637, 5.495], [6.011, 10.142, 7.429], [7.526, 5.428, 5.801], [3.803, 7.086, 9.638], [5.747, 3.474, 6.202], [4.141, 7.675, 13.373], [4.978, 2.168, 6.742], [8.863, 6.378, 12.232], [10.088, 3.922, 11.794], [4.911, 2.234, 8.385], [9.001, 5.64, 6.349], [10.176, 7.068, 14.639], [5.216, 6.1, 6.162], [1.629, 1.094, 7.686], [0.307, 2.456, 11.687], [0.963, 3.523, 7.849], [5.205, 7.393, 12.232], [9.435, 7.082, 9.148], [10.476, 8.218, 15.731], [2.907, 3.021, 13.406], [8.209, 7.81, 11.741], [3.752, 5.507, 10.112], [3.871, 3.624, 12.188], [3.658, 1.715, 14.0], [6.573, 4.87, 8.255], [2.074, 9.091, 7.34], [7.398, 0.656, 12.906], [6.722, 7.994, 12.378], [9.91, 1.264, 12.377], [2.718, 4.193, 14.488], [8.643, 0.257, 12.004], [6.244, 4.941, 6.648], [4.938, 7.596, 6.69], [1.471, 7.997, 8.336], [6.199, 8.6, 6.962], [1.042, 6.544, 5.811], [1.518, 5.007, 5.527], [0.704, 3.779, 6.247], [9.938, 9.065, 19.87], [1.353, 1.15, 16.477], [6.374, 6.491, 22.155], [9.874, 3.968, 21.965], [6.254, 3.901, 19.854], [8.124, 5.376, 22.447], [8.12, 9.255, 23.901], [8.303, 7.854, 19.776], [6.374, 3.967, 21.964], [6.467, 10.438, 18.474], [2.873, 6.49, 22.157], [1.63, 8.498, 15.648], [4.623, 5.377, 22.447], [1.122, 0.128, 22.433], [8.127, 6.816, 23.967], [9.946, 2.366, 18.198], [9.873, 1.248, 22.147], [8.097, 2.692, 19.992], [9.882, 5.14, 18.277], [2.935, 2.264, 18.216], [4.544, 5.033, 20.371], [4.621, 9.256, 23.905], [4.624, 6.815, 23.97], [1.09, 5.151, 20.29], [6.371, 9.219, 21.952], [4.622, 4.002, 23.916], [9.874, 6.494, 22.145], [4.621, 1.56, 23.962], [9.874, 9.222, 21.95], [6.374, 7.966, 23.538], [4.865, 6.964, 17.737], [4.596, 10.341, 20.258], [2.873, 9.217, 21.951], [8.104, 6.294, 18.358], [9.894, 3.769, 19.824], [8.118, 5.18, 20.207], [2.87, 10.199, 18.268], [1.122, 5.376, 22.446], [9.874, 7.964, 23.532], [1.124, 4.002, 23.918], [1.123, 1.56, 23.964], [1.127, 2.579, 20.058], [2.873, 7.965, 23.538], [2.872, 1.243, 22.146], [8.172, 10.399, 20.322], [4.666, 1.161, 18.589], [9.873, 2.71, 23.545], [6.373, 2.709, 23.544], [6.244, 2.633, 18.14], [1.147, 1.113, 18.618], [8.122, 4.002, 23.92], [1.035, 7.849, 19.775], [2.872, 3.966, 21.962], [9.635, 9.574, 15.488], [4.536, 5.588, 16.287], [4.622, 0.127, 22.432], [1.118, 6.815, 23.968], [6.373, 1.243, 22.149], [8.198, 1.239, 18.596], [2.925, 3.698, 19.891], [8.123, 1.56, 23.966], [2.947, 8.852, 19.777], [1.191, 10.344, 20.295], [4.659, 2.548, 20.101], [2.923, 7.396, 18.225], [1.122, 9.255, 23.904], [1.221, 6.248, 18.396], [8.123, 0.13, 22.432], [4.881, 0.652, 16.55], [6.741, 7.93, 17.8], [6.515, 8.972, 19.849], [2.873, 2.709, 23.542], [3.039, 6.704, 15.08], [6.204, 4.08, 16.294], [6.238, 5.413, 18.432], [4.834, 7.876, 19.708], [3.013, 10.2, 15.995], [4.551, 8.376, 16.244], [9.893, 10.381, 18.375], [9.021, 9.169, 12.123], [7.877, 5.464, 16.476], [10.499, 3.369, 15.469], [9.85, 5.356, 15.744], [6.35, 3.277, 14.375], [5.413, 5.764, 12.144], [1.935, 3.554, 16.406], [9.818, 1.266, 15.603], [5.656, 1.965, 12.99], [6.536, 9.753, 16.388], [2.544, 4.704, 18.24], [1.405, 5.683, 16.356], [7.924, 1.032, 16.58]]}, "structure_after_r2SCAN": {"cell_angstrom": [10.5, 10.5, 29.0], "elements": "O O Si O Si O O O O O Si Si O O O O O O O Si O O Si O O O O O Si O O O O Si O Si O Si O O Si O O O Si O O O Si O Si Si Si Si Si O O O O O O O O O Si Si Si Si O Si O Si Hf O O O Hf Hf O O O O O O Hf Hf O O O O O O O O O O O O O O O Hf Hf O O Hf Hf O O Hf Hf O O O Hf O O Hf Hf Hf O Hf O O O O O Hf O O Hf Hf O Hf O O O O Hf Hf O O Hf Hf Gd Gd O O Gd O O O O O Lu O O Lu Gd Gd Gd O O O", "tags": "00010011011110000011101100110101000001010110010010111111110011111000000011221221212122212111122122222211211112222122112211212112221121111212111211111111111111111111", "positions_angstrom": [[3.497, 2.172, 6.127], [4.709, 10.22, 8.454], [0.591, 2.062, 8.489], [7.388, 2.544, 9.048], [2.102, 1.363, 6.138], [1.678, 7.81, 5.03], [0.784, 2.073, 10.11], [1.6, 2.443, 12.736], [9.574, 1.588, 8.146], [8.418, 0.616, 10.449], [7.009, 4.019, 9.543], [9.494, 5.214, 11.15], [5.809, 3.877, 10.599], [1.025, 2.388, 5.472], [9.637, 4.157, 6.22], [4.038, 8.484, 5.682], [7.383, 0.137, 8.097], [5.687, 0.768, 6.287], [4.936, 7.883, 10.483], [4.586, 4.788, 11.191], [10.365, 6.004, 10.026], [10.448, 8.305, 8.762], [4.79, 1.014, 9.417], [8.228, 4.658, 10.327], [1.365, 6.654, 7.41], [8.922, 6.267, 7.841], [8.281, 7.615, 10.075], [2.349, 7.795, 9.67], [2.509, 8.99, 5.788], [10.558, 8.238, 16.785], [2.26, 10.498, 5.262], [5.01, 1.057, 10.92], [4.19, 7.248, 8.058], [8.236, 1.189, 8.964], [9.948, 6.637, 5.495], [6.011, 10.142, 7.429], [7.526, 5.428, 5.801], [3.827, 7.126, 9.609], [5.747, 3.474, 6.202], [4.253, 8.219, 13.003], [4.978, 2.168, 6.742], [9.024, 6.354, 12.226], [10.252, 3.925, 11.728], [4.911, 2.234, 8.385], [9.001, 5.64, 6.349], [10.69, 7.848, 14.14], [5.216, 6.1, 6.162], [1.629, 1.094, 7.686], [0.407, 2.443, 11.665], [0.963, 3.523, 7.849], [5.293, 7.549, 12.06], [9.477, 7.056, 9.135], [10.863, 8.98, 15.278], [3.074, 3.003, 13.202], [8.344, 7.783, 11.721], [3.77, 5.553, 10.015], [3.71, 3.607, 11.812], [3.906, 1.682, 13.582], [6.573, 4.87, 8.255], [2.074, 9.091, 7.34], [7.506, 0.55, 13.022], [6.852, 7.937, 12.298], [9.942, 1.313, 12.361], [3.274, 4.176, 14.253], [8.722, 0.234, 12.033], [6.244, 4.941, 6.648], [4.938, 7.596, 6.69], [1.471, 7.997, 8.336], [6.199, 8.6, 6.962], [1.042, 6.544, 5.811], [1.518, 5.007, 5.527], [0.704, 3.779, 6.247], [10.619, 9.831, 19.256], [2.0, 1.927, 15.979], [7.106, 7.27, 21.531], [10.606, 4.747, 21.341], [6.982, 4.694, 19.247], [8.855, 6.155, 21.823], [8.851, 10.034, 23.277], [8.985, 8.642, 19.197], [7.106, 4.746, 21.339], [7.22, 11.241, 17.841], [3.605, 7.27, 21.532], [1.962, 9.444, 15.253], [5.355, 6.156, 21.823], [1.854, 0.908, 21.809], [8.858, 7.595, 23.343], [10.73, 3.161, 17.662], [10.604, 2.027, 21.523], [8.809, 3.484, 19.371], [10.559, 5.876, 17.685], [3.649, 3.023, 17.657], [5.256, 5.811, 19.754], [5.353, 10.035, 23.28], [5.355, 7.594, 23.346], [1.764, 5.953, 19.698], [7.102, 9.998, 21.327], [5.353, 4.781, 23.292], [10.605, 7.273, 21.521], [5.353, 2.339, 23.337], [10.605, 10.001, 21.325], [7.106, 8.745, 22.913], [5.615, 7.743, 17.167], [5.37, 11.118, 19.636], [3.605, 9.996, 21.326], [8.807, 7.08, 17.776], [10.608, 4.544, 19.246], [8.839, 5.963, 19.609], [3.608, 10.992, 17.735], [1.854, 6.155, 21.822], [10.605, 8.743, 22.908], [1.856, 4.782, 23.294], [1.854, 2.339, 23.34], [1.875, 3.368, 19.503], [3.605, 8.744, 22.914], [3.604, 2.022, 21.521], [8.893, 11.18, 19.702], [5.429, 1.947, 17.962], [10.605, 3.489, 22.921], [7.104, 3.488, 22.919], [6.94, 3.437, 17.547], [1.875, 1.874, 18.11], [8.854, 4.781, 23.295], [1.75, 8.643, 19.135], [3.603, 4.746, 21.338], [9.793, 10.187, 15.061], [5.21, 6.401, 15.716], [5.353, 0.906, 21.807], [1.85, 7.594, 23.343], [7.104, 2.022, 21.525], [8.932, 2.04, 17.999], [3.681, 4.452, 19.299], [8.854, 2.339, 23.341], [3.654, 9.614, 19.169], [1.892, 11.091, 19.705], [5.402, 3.316, 19.49], [3.585, 8.138, 17.506], [1.853, 10.034, 23.279], [1.879, 6.984, 17.874], [8.854, 0.909, 21.808], [5.637, 1.476, 15.886], [7.455, 8.711, 17.201], [7.215, 9.79, 19.226], [3.605, 3.488, 22.917], [3.478, 7.624, 14.935], [6.784, 4.801, 15.672], [6.933, 6.213, 17.862], [5.51, 8.678, 19.067], [3.692, 10.943, 15.47], [5.218, 9.175, 15.696], [10.606, 11.172, 17.774], [9.136, 9.166, 12.026], [8.496, 6.178, 15.899], [10.976, 4.072, 14.907], [10.411, 6.051, 15.144], [6.766, 3.788, 13.773], [5.193, 5.906, 12.163], [2.333, 4.222, 16.081], [10.533, 1.92, 15.0], [5.973, 2.154, 12.906], [7.424, 10.526, 15.672], [3.211, 5.483, 17.685], [1.907, 6.376, 15.824], [8.646, 1.951, 16.006]]}, "run_times": ["melt and quench of 2 cells with the learned potential PET-MAD, 64 runs (164 atoms): 1,991 to 5,593 s each on 4 vCPUs (AMD EPYC, Intel Xeon).", "r²SCAN relaxation in VASP, 128 runs (164 atoms): 2,190 to 6,919 s each on 16 vCPUs (AMD EPYC, Intel Xeon).", "a step, with no result as it stopped with an error, 8 runs: 3,705 to 4,633 s each on 16 vCPUs (AMD EPYC, Intel Xeon)."]}